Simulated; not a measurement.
{"molecule": "Ti(SiH3)Cl3", "what": "How trichloro(silyl)titanium ionises, takes up an electron and breaks into ions, in the gas", "formula": "H3Cl3SiTi", "ligands": {"SiH3": "silyl"}, "about": "Each species is calculated as one molecule in vacuum, in its lowest form found. Molecules are chosen to fill series, and some have never been made.", "series": ["The ions of M(SiH3)Cl3, in the gas", "The ions of TiCl3X, in the gas", "The ions of Ti(SiH3)X3, in the gas", "The ions of Ti(SiH3)₄₋ₙClₙ, in the gas", "Ions by the loss of SiH3 from M(SiH3)Cl3, in the gas", "Ions by the loss of X from TiCl3X, in the gas", "Ions by the loss of SiH3 from Ti(SiH3)X3, in the gas", "Ions by the loss of Cl from M(SiH3)Cl3, in the gas", "Ions by the loss of Cl from TiCl3X, in the gas", "Ions by the loss of X from Ti(SiH3)X3, in the gas"], "method": {"program": "PySCF 2.15.1, with density fitting. Our own code converges most of its orbitals, by direct minimisation, moves the atoms, and does some of its sums in a faster order.", "structures": "Relaxed in ωB97X-D3(BJ) and def2-TZVP (def2-SVP on C and H past 12 atoms), with core potentials beyond Kr, and with diffuse s and p functions for an anion. Differences of its forces gave the harmonic vibrations. Hirshfeld's charges and spins rest on spherical, spin-restricted Hartree–Fock atoms in their ground configurations, with fractional fillings.", "search": "A neutral's shapes, conformers and spins were searched with the learned potential OrbMol-v2, and then with DFT. Each ion was relaxed in its likely spins, first in def2-SVP, from the neutral's structure, from forms that the potential proposed and, with up to 8 atoms, from stretched and bent ones. It's the lowest form that any start reached, even if its bonds changed. Other isomers weren't searched for, and may lie lower. For Ti(SiH3)Cl3⁺, a low form with other bonds that the search had passed over was then tried in ωB97M-V. Whatever its spin, such a further form is given only if, with the shared terms, it's over 0.05 eV below the first in ωB97M-V, and below it in another functional too.", "energies": "Differences of single points on those structures, with all electrons and scalar relativity (X2C), in x2c-TZVPPall with diffuse s, p and d functions (on H, x2c-TZVPall with a diffuse s). Each electronic state is the lowest found in ωB97X-D3(BJ), and the other methods start from it. Open shells are unrestricted, and so is a singlet where that was found to lower it. The main method is ωB97M-V, whose VV10 term is added after convergence, and B2GP-PLYP is a double hybrid. Each species has the spin that is lowest in ωB97M-V, unless all three other functionals put another lower. PBE0, and r²SCAN more so, tend to spread a hole or an extra electron too widely, which makes such ions too stable. An anion counts only if it holds its electron, in ωB97M-V and at its own structure, since the energy of one that doesn't depends on the basis.", "CCSD(T)": "On BHandHLYP's determinant of the same state, in x2c-QZVPPall with diffuse s to f functions (on H, x2c-TZVPPall with diffuse s and p). The empty orbitals are cut to the natural ones with fillings over about 10⁻⁴, and MP2 adds the rest. The valence is correlated, with the outer core of groups 1 to 12 and the filled d shell of groups 13 and 14. It isn't extrapolated to a complete basis.", "shared_terms": "Every method's value includes the same spin–orbit shift, from two-component X2C with Boettger's screening, in a split-valence basis, with 30% exact and 70% non-collinear Slater exchange, whose spin part is scaled where a transition metal's spin would otherwise change. In tests that scaling itself lowered a state by up to 0.14 eV (2% of an ionisation energy), and which states had it isn't recorded. The shift can also miss much of a degenerate level's lowering, which matters most in small radicals of heavy metals. Adiabatic values and thresholds are for 0 K, with the same unscaled zero-point energies. Vertical ones have none. An affinity is positive where the anion lies below the neutral.", "neutrals_whose_search_was_refined_in_PBE0-D3(BJ)_in_dft": ["Ti(SiH3)Cl3", "TiCl3", "SiH3", "Ti(SiH3)Cl2"]}, "checks_against_measurements": ["On 24 measured vertical ionisation energies of transition metals' compounds (d⁰ and d¹⁰ halides and oxides, metallocenes and two carbonyls), ωB97M-V is off by a mean of 0.22 eV (2.3%), which passes the limit of 5% that was set beforehand, as do its trends. It had no case like this one, so this counts as unchecked.", "On 23 measured adiabatic ionisation energies of transition metals' compounds (small oxides, carbonyls, Cp compounds and three monofluorides), ωB97M-V is off by a mean of 0.22 eV (2.9%), which passes the limit of 5% that was set beforehand, as do its trends. It had no case like this one, so this counts as unchecked.", "On 36 measured adiabatic electron affinities of transition metals' compounds (mostly oxides and carbonyls, with only two halides), ωB97M-V is off by a mean of 0.20 eV (9.8%), which passes the limit of 12% that was set beforehand, as do its trends. It had no case like this one, so this counts as unchecked.", "On 14 measured vertical detachment energies (two thirds of them of metal halides' closed-shell anions), ωB97M-V is off by a mean of 0.13 eV (2.7%), but that is too few to judge. It gave no value for 1 more. Its mean signed error is -2.0%, and its largest is 0.22 eV. Its differences between related molecules are 17% off, and 5 of the 5 that are clearly not zero have the right sign. The other methods' mean errors are PBE0-D3(BJ) 11.1% on 14, r²SCAN-D4 15.0% on 14, B2GP-PLYP-D3(BJ) 5.4% on 14, CCSD(T) 1.2% on 14.", "On 16 measured thresholds of dissociative ionisation (of halomethanes, three hydrides and three carbonyls), ωB97M-V is off by a mean of 0.25 eV (2.1%), which passes the limit of 3% that was set beforehand, as do its trends. It had no case like this one, so this counts as unchecked.", "Vertical affinities and the other thresholds have no check of their own."], "check_of_the_search": "120 of these molecules, of up to 25 atoms, were drawn at random and calculated again from other starts, with twice the search. Of 63 main-group ones, 59 kept their ionisation energies and adiabatic affinity within 0.05 eV (about 0.5% of an ionisation energy), and in 1 a value changed by over 0.2 eV or only one search found the ion. Of 57 with a transition metal, 54 kept their ionisation energies and adiabatic affinity within 0.05 eV (about 0.5% of an ionisation energy), and in none a value changed by over 0.2 eV or only one search found the ion.", "check_in_a_second_code": "Psi4 1.11 repeated ωB97M-V's single points for 56 small molecules drawn at random, from its own first guess and with no search for the electronic state. Of 99 adiabatic ionisation energies and affinities, 88 agree within 0.02 eV (about 0.2% of an ionisation energy, or 1% of an affinity), and 9 differ by over 0.1 eV. In 8 of those Psi4's total energies are the higher, as they would be if it stopped in a higher state. The median difference is 0.3 meV. ", "doubts": ["Some of these results are doubtful; see the notes after them."], "ionisation": {"vertical_ionisation_energy": {"eV": {"ωB97M-V": 9.78, "PBE0-D3(BJ)": 9.53, "r²SCAN-D4": 9.38, "B2GP-PLYP-D3(BJ)": 9.6, "CCSD(T)": 9.72}, "agreement": "They agree on its sign, and span 0.40 eV (4% of ωB97M-V's).", "of_which_eV": {"spin–orbit": 0.0}}, "adiabatic_ionisation_energy": {"the_ion_is": "rearranged", "eV": {"ωB97M-V": 7.64, "PBE0-D3(BJ)": 7.75, "r²SCAN-D4": 7.98, "B2GP-PLYP-D3(BJ)": 7.91, "CCSD(T)": 7.97}, "agreement": "They agree on its sign, and span 0.34 eV (4% of ωB97M-V's).", "of_which_eV": {"zero-point": 0.05, "spin–orbit": 0.0}}, "the_ion's_relaxation_from_the_neutral's_structure_in_ωB97M-V_eV": -2.19, "the_orbital_that_is_emptied_in_ωB97M-V": {"percent_on": {"Ti 3d": 41, "Si 3p": 39, "H 1s": 8, "Ti 4s": 5, "beyond the free atoms' filled and partly filled shells": 5}, "rms_radius_Å": 1.6, "without_that_electron_it_is_a": "doublet"}, "notes": ["Ti(SiH3)Cl3⁺ has 1 new Ti–H contact at a bonding distance (2.01 Å) and 1 new Si–Cl contact at a bonding distance (2.11 Å).", "A spectrum is unlikely to show the adiabatic value, since that form is so unlike the neutral, and a barrier may lie between them."]}, "attachment": {"vertical_electron_affinity": {"eV": {"ωB97M-V": 2.21, "PBE0-D3(BJ)": 2.11, "r²SCAN-D4": 1.83, "B2GP-PLYP-D3(BJ)": 1.9, "CCSD(T)": 2.0}, "agreement": "They agree on its sign, and span 0.38 eV (17% of ωB97M-V's).", "of_which_eV": {"spin–orbit": 0.0}}, "adiabatic_electron_affinity": {"eV": {"ωB97M-V": 2.83, "PBE0-D3(BJ)": 2.69, "r²SCAN-D4": 2.43, "B2GP-PLYP-D3(BJ)": 2.48, "CCSD(T)": 2.55}, "agreement": "They agree on its sign, and span 0.40 eV (14% of ωB97M-V's).", "of_which_eV": {"zero-point": 0.05, "spin–orbit": 0.0}}, "anion's_vertical_detachment_energy": {"eV": {"ωB97M-V": 3.26, "PBE0-D3(BJ)": 3.07, "r²SCAN-D4": 2.72, "B2GP-PLYP-D3(BJ)": 2.87, "CCSD(T)": 2.97}, "agreement": "They agree on its sign, and span 0.54 eV (17% of ωB97M-V's).", "of_which_eV": {"spin–orbit": 0.0}}, "the_ion's_relaxation_from_the_neutral's_structure_in_ωB97M-V_eV": -0.57, "the_extra_electron's_orbital_in_the_relaxed_anion_in_ωB97M-V": {"percent_on": {"Ti 3d": 81, "Cl 3p": 12, "beyond the free atoms' filled and partly filled shells": 6}, "rms_radius_Å": 1.3, "without_that_electron_it_is_a": "singlet"}}, "breaking": {"a_threshold_is": "The least energy that an electron has to bring, for two parts at rest in their lowest forms. An ion can appear later than that, since no barrier or rate of breaking is calculated, and attachment happens only at the molecule's resonances, which aren't calculated either. A negative threshold means that the step gives out energy. To break a bond into neutrals or an ion pair, an electron usually has to excite the molecule first, which can take several eV more than the energy given. Only the breaks that are listed were calculated, and another, such as one within a ligand or the loss of H2 or HX, may need less.", "breaks": [{"parts": [{"species": "TiCl3", "name": "titanium trichloride", "spins": {"TiCl3": "doublet", "TiCl3⁺": "singlet", "TiCl3⁻": "triplet"}, "in_ωB97M-V_eV": {"adiabatic ionisation energy": 9.18, "adiabatic electron affinity": 2.18}}, {"species": "SiH3", "name": "silyl radical", "spins": {"SiH3": "doublet", "SiH3⁺": "singlet", "SiH3⁻": "singlet"}, "in_ωB97M-V_eV": {"adiabatic ionisation energy": 7.97, "adiabatic electron affinity": 1.45}}], "thresholds": [{"bond dissociation energy at 0 K": "Ti(SiH3)Cl3 → TiCl3 + SiH3", "eV": {"ωB97M-V": 1.6, "PBE0-D3(BJ)": 1.62, "r²SCAN-D4": 1.72, "B2GP-PLYP-D3(BJ)": 1.85, "CCSD(T)": 1.82}, "agreement": "They agree on its sign, and span 0.25 eV (16% of ωB97M-V's).", "of_which_eV": {"zero-point": -0.11, "spin–orbit": 0.0}}, {"dissociative ionisation": "e⁻ + Ti(SiH3)Cl3 → TiCl3⁺ + SiH3 + 2 e⁻", "eV": {"ωB97M-V": 10.77, "PBE0-D3(BJ)": 10.59, "r²SCAN-D4": 10.39, "B2GP-PLYP-D3(BJ)": 10.61, "CCSD(T)": 10.68}, "agreement": "They agree on its sign, and span 0.38 eV (4% of ωB97M-V's).", "of_which_eV": {"zero-point": -0.08, "spin–orbit": 0.0}, "dissociation_energy_of_Ti(SiH3)Cl3⁺_into_these_in_ωB97M-V_eV": 3.14}, {"dissociative ionisation": "e⁻ + Ti(SiH3)Cl3 → TiCl3 + SiH3⁺ + 2 e⁻", "eV": {"ωB97M-V": 9.57, "PBE0-D3(BJ)": 9.84, "r²SCAN-D4": 10.06, "B2GP-PLYP-D3(BJ)": 9.87, "CCSD(T)": 9.91}, "agreement": "They agree on its sign, and span 0.49 eV (5% of ωB97M-V's).", "of_which_eV": {"zero-point": -0.08, "spin–orbit": 0.0}, "dissociation_energy_of_Ti(SiH3)Cl3⁺_into_these_in_ωB97M-V_eV": 1.93}, {"dissociative attachment": "e⁻ + Ti(SiH3)Cl3 → TiCl3⁻ + SiH3", "eV": {"ωB97M-V": -0.58, "PBE0-D3(BJ)": -0.42, "r²SCAN-D4": -0.11, "B2GP-PLYP-D3(BJ)": -0.15, "CCSD(T)": -0.14}, "agreement": "They agree on its sign, and span 0.47 eV (81% of ωB97M-V's).", "of_which_eV": {"zero-point": -0.13, "spin–orbit": 0.0}, "dissociation_energy_of_Ti(SiH3)Cl3⁻_into_these_in_ωB97M-V_eV": 2.24}, {"dissociative attachment": "e⁻ + Ti(SiH3)Cl3 → TiCl3 + SiH3⁻", "eV": {"ωB97M-V": 0.15, "PBE0-D3(BJ)": 0.3, "r²SCAN-D4": 0.45, "B2GP-PLYP-D3(BJ)": 0.61, "CCSD(T)": 0.44}, "agreement": "They agree on its sign, and span 0.46 eV (307% of ωB97M-V's).", "of_which_eV": {"zero-point": -0.16, "spin–orbit": 0.0}, "dissociation_energy_of_Ti(SiH3)Cl3⁻_into_these_in_ωB97M-V_eV": 2.98}, {"ion pair": "e⁻ + Ti(SiH3)Cl3 → TiCl3⁻ + SiH3⁺ + e⁻", "eV": {"ωB97M-V": 7.39, "PBE0-D3(BJ)": 7.8, "r²SCAN-D4": 8.23, "B2GP-PLYP-D3(BJ)": 7.87, "CCSD(T)": 7.96}, "agreement": "They agree on its sign, and span 0.84 eV (11% of ωB97M-V's).", "of_which_eV": {"zero-point": -0.1, "spin–orbit": 0.0}}]}, {"parts": [{"species": "Ti(SiH3)Cl2", "name": "dichloro(silyl)titanium", "spins": {"Ti(SiH3)Cl2": "doublet", "Ti(SiH3)Cl2⁺": "triplet", "Ti(SiH3)Cl2⁻": "triplet"}, "in_ωB97M-V_eV": {"adiabatic ionisation energy, to Ti(SiH3)Cl2⁺ (rearranged)": 7.57, "adiabatic electron affinity": 2.35}, "notes": ["Ti(SiH3)Cl2⁺ has 1 new Ti–H contact at a bonding distance (2.02 Å) and 1 new Si–Cl contact at a bonding distance (2.10 Å).", "In the search's def2-SVP, the lowest form with the neutral's bonds is a singlet 1.0 eV higher, which may not be a minimum."]}, {"species": "Cl", "name": "chlorine atom", "spins": {"Cl": "doublet", "Cl⁺": "triplet", "Cl⁻": "singlet"}, "in_ωB97M-V_eV": {"adiabatic ionisation energy": 12.99, "adiabatic electron affinity": 3.59}}], "thresholds": [{"bond dissociation energy at 0 K": "Ti(SiH3)Cl3 → Ti(SiH3)Cl2 + Cl", "eV": {"ωB97M-V": 4.14, "PBE0-D3(BJ)": 4.23, "r²SCAN-D4": 4.54, "B2GP-PLYP-D3(BJ)": 4.45, "CCSD(T)": 4.44}, "agreement": "They agree on its sign, and span 0.40 eV (10% of ωB97M-V's).", "of_which_eV": {"zero-point": -0.07, "spin–orbit": -0.04}}, {"dissociative ionisation": "e⁻ + Ti(SiH3)Cl3 → Ti(SiH3)Cl2⁺ (rearranged) + Cl + 2 e⁻", "eV": {"ωB97M-V": 11.71, "PBE0-D3(BJ)": 11.94, "r²SCAN-D4": 12.42, "B2GP-PLYP-D3(BJ)": 12.18, "CCSD(T)": 12.33}, "agreement": "They agree on its sign, and span 0.71 eV (6% of ωB97M-V's).", "of_which_eV": {"zero-point": 0.01, "spin–orbit": -0.04}, "dissociation_energy_of_Ti(SiH3)Cl3⁺_into_these_in_ωB97M-V_eV": 4.08}, {"dissociative ionisation": "e⁻ + Ti(SiH3)Cl3 → Ti(SiH3)Cl2 + Cl⁺ + 2 e⁻", "eV": {"ωB97M-V": 17.13, "PBE0-D3(BJ)": 17.2, "r²SCAN-D4": 17.57, "B2GP-PLYP-D3(BJ)": 17.34, "CCSD(T)": 17.35}, "agreement": "They agree on its sign, and span 0.44 eV (3% of ωB97M-V's).", "of_which_eV": {"zero-point": -0.07, "spin–orbit": -0.01}, "dissociation_energy_of_Ti(SiH3)Cl3⁺_into_these_in_ωB97M-V_eV": 9.49}, {"dissociative attachment": "e⁻ + Ti(SiH3)Cl3 → Ti(SiH3)Cl2⁻ + Cl", "eV": {"ωB97M-V": 1.8, "PBE0-D3(BJ)": 1.98, "r²SCAN-D4": 2.41, "B2GP-PLYP-D3(BJ)": 2.3, "CCSD(T)": 2.27}, "agreement": "They agree on its sign, and span 0.61 eV (34% of ωB97M-V's).", "of_which_eV": {"zero-point": -0.11, "spin–orbit": -0.04}, "dissociation_energy_of_Ti(SiH3)Cl3⁻_into_these_in_ωB97M-V_eV": 4.62}, {"dissociative attachment": "e⁻ + Ti(SiH3)Cl3 → Ti(SiH3)Cl2 + Cl⁻", "eV": {"ωB97M-V": 0.56, "PBE0-D3(BJ)": 0.71, "r²SCAN-D4": 0.97, "B2GP-PLYP-D3(BJ)": 0.94, "CCSD(T)": 0.92}, "agreement": "They agree on its sign, and span 0.41 eV (73% of ωB97M-V's).", "of_which_eV": {"zero-point": -0.07, "spin–orbit": 0.0}, "dissociation_energy_of_Ti(SiH3)Cl3⁻_into_these_in_ωB97M-V_eV": 3.38}, {"ion pair": "e⁻ + Ti(SiH3)Cl3 → Ti(SiH3)Cl2⁺ (rearranged) + Cl⁻ + e⁻", "eV": {"ωB97M-V": 8.13, "PBE0-D3(BJ)": 8.42, "r²SCAN-D4": 8.85, "B2GP-PLYP-D3(BJ)": 8.67, "CCSD(T)": 8.81}, "agreement": "They agree on its sign, and span 0.72 eV (9% of ωB97M-V's).", "of_which_eV": {"zero-point": 0.01, "spin–orbit": 0.0}}]}], "notes": ["In ωB97M-V the lowest dissociative ionisation here is e⁻ + Ti(SiH3)Cl3 → TiCl3 + SiH3⁺ + 2 e⁻, at 9.57 eV. It's the lowest in the other methods too.", "In ωB97M-V the lowest dissociative attachment here is e⁻ + Ti(SiH3)Cl3 → TiCl3⁻ + SiH3, at -0.58 eV. It's the lowest in the other methods too."]}, "structures": [{"species": "Ti(SiH3)Cl3", "spin": "singlet", "in_ωB97X-D3(BJ)": {"parts": [{"part": "Ti", "count": 1, "Hirshfeld_charge_e": 0.35}, {"part": "SiH3", "count": 1, "distances_Å": {"Ti–Si": 2.51}, "Hirshfeld_charge_e": 0.01}, {"part": "Cl", "count": 3, "distances_Å": {"Ti–Cl": 2.169}, "Hirshfeld_charge_e": -0.12}], "angles_degrees": {"Cl–Ti–Cl": [118, 119], "Cl–Ti–Si": [97]}, "zero_point_energy_eV": 0.794, "harmonic_wavenumbers_cm⁻¹": "77 80 93 106 107 154 359 404 424 425 531 532 851 948 948 2243 2263 2263", "atoms_Å": "Ti 0.000 0.000 0.000; Si -0.362 -2.077 -1.362; H -1.549 -2.792 -0.833; H -0.586 -1.683 -2.774; H 0.844 -2.931 -1.252; Cl -1.917 0.930 -0.406; Cl 0.293 -0.978 1.914; Cl 1.743 0.714 -1.076"}}, {"species": "Ti(SiH3)Cl3⁺", "spin": "doublet", "⟨S²⟩_in_ωB97M-V": 0.75, "starts_relaxed": {"by the learned potential": 20, "by DFT": 9}, "in_ωB97X-D3(BJ)": {"parts": [{"part": "Ti", "count": 1, "Hirshfeld_charge_e": 0.51, "Hirshfeld_spin": 0.95}, {"part": "SiH3", "count": 1, "distances_Å": {"Ti–Si": 2.87}, "Hirshfeld_charge_e": 0.5, "Hirshfeld_spin": 0.03}, {"part": "Cl", "count": 1, "distances_Å": {"Ti–Cl": 2.453}, "Hirshfeld_charge_e": 0.12, "Hirshfeld_spin": 0.03}, {"part": "Cl", "count": 2, "distances_Å": {"Ti–Cl": 2.152}, "Hirshfeld_charge_e": -0.06, "Hirshfeld_spin": -0.01}], "angles_degrees": {"Cl–Ti–Cl": [113, 132], "Cl–Ti–Si": [46, 111]}, "zero_point_energy_eV": 0.846, "harmonic_wavenumbers_cm⁻¹": "36 59 68 78 222 258 268 464 510 560 615 744 902 923 1210 1996 2349 2386", "atoms_Å": "Ti 0.000 0.000 0.000; Si -2.279 -1.033 -1.405; H -3.544 -1.215 -0.690; H -2.111 -1.556 -2.762; H -1.140 -1.564 -0.530; Cl -1.759 1.008 -1.381; Cl -0.402 0.169 2.107; Cl 1.816 -0.359 -1.096"}}, {"species": "Ti(SiH3)Cl3⁻", "spin": "doublet", "⟨S²⟩_in_ωB97M-V": 0.75, "starts_relaxed": {"by the learned potential": 20, "by DFT": 8}, "in_ωB97X-D3(BJ)": {"parts": [{"part": "Ti", "count": 1, "Hirshfeld_charge_e": 0.21, "Hirshfeld_spin": 0.91}, {"part": "SiH3", "count": 1, "distances_Å": {"Ti–Si": 2.574}, "Hirshfeld_charge_e": -0.31, "Hirshfeld_spin": 0.01}, {"part": "Cl", "count": 2, "distances_Å": {"Ti–Cl": 2.287}, "Hirshfeld_charge_e": -0.31, "Hirshfeld_spin": 0.03}, {"part": "Cl", "count": 1, "distances_Å": {"Ti–Cl": 2.265}, "Hirshfeld_charge_e": -0.28, "Hirshfeld_spin": 0.0}], "angles_degrees": {"Cl–Ti–Cl": [108, 118, 119], "Cl–Ti–Si": [100, 105]}, "zero_point_energy_eV": 0.739, "harmonic_wavenumbers_cm⁻¹": "22 70 77 97 101 107 304 339 359 378 413 446 892 962 969 2125 2129 2134", "atoms_Å": "Ti 0.000 0.000 0.000; Si -0.421 -2.086 -1.449; H -1.631 -2.907 -1.095; H -0.634 -1.759 -2.901; H 0.687 -3.102 -1.480; Cl -1.846 1.310 -0.330; Cl 0.300 -0.964 2.028; Cl 1.793 1.032 -0.980"}}], "notes_on_the_results": {"doubts": ["ωB97M-V is 0.68 eV from CCSD(T) for e⁻ + Ti(SiH3)Cl3 → Ti(SiH3)Cl2⁺ (rearranged) + Cl⁻ + e⁻ (and over 0.35 eV for 5 more thresholds), so the main value is unsure.", "CCSD(T) is unsure, since its triples move it by 0.83 eV for e⁻ + Ti(SiH3)Cl3 → Ti(SiH3)Cl2⁺ (rearranged) + Cl + 2 e⁻ (and over 0.6 eV for 5 more thresholds)."]}, "run_times": ["ωB97X-D3(BJ) relaxations of a neutral species, with its vibrations, and its single points in four functionals and with spin–orbit coupling, and its ions at that structure, its Hartree–Fock orbitals and its dipole in small fields, in PySCF, 5 runs (1 to 8 atoms): 20 to 1,541 s each on 4 vCPUs (AMD EPYC, Intel Xeon).", "CCSD(T) in a quadruple-zeta basis, in PySCF, 18 runs (4 to 8 atoms): 82 to 2,837 s each on 16 vCPUs (AMD EPYC, Intel Xeon).", "search over the ions' shapes, conformers and spins, with the learned potential OrbMol-v2, 4 runs (4 to 8 atoms): 14 to 52 s each on 4 vCPUs (AMD EPYC).", "ωB97X-D3(BJ) relaxations of a cation, with its vibrations, and its single points in four functionals and with spin–orbit coupling, in PySCF, 6 runs (1 to 8 atoms): 14 to 1,931 s each on 4 vCPUs (AMD EPYC).", "ωB97X-D3(BJ) relaxations of an anion, with its vibrations, and its single points in four functionals and with spin–orbit coupling, in PySCF, 5 runs (1 to 8 atoms): 13 to 2,079 s each on 4 vCPUs (AMD EPYC).", "CCSD(T) in a quadruple-zeta basis, in PySCF, 6 runs (1 to 4 atoms): 6 to 25 s each on 4 vCPUs (AMD EPYC)."]}